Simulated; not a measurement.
{"formula": "AsS2", "space_group": "P-1", "property": "electronic permittivity and Born charges", "method": {"name": "HSE06 perturbation theory, with the ions held, on the structure from r²SCAN+rVV10", "program": "dft", "known_error": "In our tests of HSE06 on 19 crystals without moments, the electronic permittivity was typically 2% from the measured one, and at worst 35% too low."}, "notes": ["The indices and the reflectance, at normal incidence, hold well below the gap and above the vibrations, and the polarisability is by Clausius and Mossotti's relation. A single permittivity is a mean over directions, and the single index and the reflectance follow from the mean electronic permittivity. The principal indices are listed lowest first, and the birefringence is their spread.", "Tensors have x along a and y in the plane of a and b, and a Born tensor is that of the atom at its site's listed position, with a row for each direction of the field. An element's sites are numbered in the structure's order.", "The structure's stability wasn't tested in HSE06.", "The remaining notes are on the crystal's structure and ground state.", "The gap in r²SCAN+rVV10 is typically 20 to 30% too narrow, by our tests."], "caution": "The crystal's structure or ground state is in some doubt; see the notes after the results.", "structure": {"cell": {"a": 3.878, "b": 5.65, "c": 7.351, "alpha": 68.69, "beta": 75.16, "gamma": 83.05}, "sites": [["As", "2i", 0.2328, 0.427, 0.2235], ["S", "2i", 0.2674, 0.7641, 0.9393], ["S", "2i", 0.4727, 0.3548, 0.6394]], "relaxed_in": "r²SCAN+rVV10", "starting_structure": "a calculated one from the Alexandria database"}, "values": {"electronic_permittivity": 7.15, "refractive_index": 2.67, "principal_refractive_indices": [2.129, 2.857, 2.958], "birefringence": 0.829, "reflectance_below_the_gap": 0.208, "electronic_polarisability_Å3_per_formula_unit": 11.6, "electronic_permittivity_tensor": [[8.5, -0.09, 0.36], [-0.09, 5.16, 1.41], [0.36, 1.41, 7.79]], "born_charges_e": [{"site": "As", "mean": 3.11, "tensor": [[4.58, 0.27, 0.14], [-0.06, 1.72, 1.13], [0.14, 1.74, 3.02]]}, {"site": "S1", "mean": -1.65, "tensor": [[-2.08, 0.32, 0.07], [0.24, -0.71, -0.7], [0.21, -0.32, -2.15]]}, {"site": "S2", "mean": -1.46, "tensor": [[-2.5, -0.59, -0.21], [-0.18, -1.01, -0.43], [-0.35, -1.42, -0.87]]}]}, "ground_state": {"method": "r²SCAN+rVV10", "program": "dft", "energy_above_hull_meV_per_atom": 78, "magnetic_order": "none"}, "notes_on_the_results": {"notes": ["The remaining notes are on the crystal's structure and ground state.", "Another structure of this formula, one from OQMD in space group C2, whose strongest bonds, judged by their lengths, form layers, lies 62 meV per atom below the crystal.", "Another structure of this formula, one from the Materials Project in space group P2_1, lies 59 meV per atom below the crystal."]}, "run_times": {"this_property": ["HSE06 single point (6 atoms, 36 k-points): 10 s on 16 vCPUs (AMD EPYC).", "HSE06 DFPT permittivity and Born charges with their ground state (6 atoms, 36 k-points, further k-points of its own for the field's response): 3.3 min on 16 vCPUs (AMD EPYC).", "Together these used 56 vCPU-minutes."]}}